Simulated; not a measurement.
{"formula": "Y2Pt4GeSi3", "space_group": "P-4m2", "property": "orbital make-up of the electronic states", "method": {"name": "r²SCAN, with Löwdin's projections of the states", "program": "our DFT code", "known_error": "In our tests on 61 crystals, our DFT code and VASP agreed within 0.05 eV on a centre and 1 point on a share nine times in ten, but another choice of orbitals often changes a share by 10 to 60% of itself, and typically moves a centre by 0.1 eV, or by 0.3 for an early metal's d and 0.7 for a metal's p."}, "notes": ["Our DFT code projects the states on free atoms' orbitals, made orthogonal by Löwdin's method, and our own script averages over energy, so counts and shares are approximate.", "A shell's centre is the mean energy of the middle 80% of its filled states, over all its element's atoms, and its marks are the means around their 10% and 90% points. Its count includes its share of the bonds, so a formally empty shell has one too.", "Energies are from the Fermi level, and states are counted down to −12 eV, or −17 for Y 4d, Ge 4s, Ge 4p and Si 3p. A shell may have gaps between its marks, so its centre is a mean and needn't be a level. Weight in a distant band can pull a mark far out, and the centre too.", "Densities of states are of both spins, and are converged to about 5%, except beside narrow peaks and in dips. Those at the Fermi level are averaged over about 0.1 eV, so beside a steep edge they take in its tail.", "The rest of the states lies in shells that aren't named, such as most elements' outer s, or in no orbital, as between the atoms. Most metals' empty p shells aren't projected on, so their neighbours' counts and shares take in part of that weight.", "The d shell of Y is wide enough to take in part of the neighbours' states, so its weight in the filled states and at the Fermi level can be too high.", "These states are calculated without spin–orbit coupling, which would split Pt 5d."], "values": {"filled_shells": {"Y 4d": {"electrons_per_atom": 2.1, "centre_eV": -2.92, "lower_mark_eV": -8.3, "upper_mark_eV": -0.4}, "Pt 5d": {"electrons_per_atom": 9.0, "centre_eV": -4.53, "lower_mark_eV": -6.6, "upper_mark_eV": -2.3}, "Ge 4s": {"electrons_per_atom": 1.3, "centre_eV": -9.94, "lower_mark_eV": -12.2, "upper_mark_eV": -3.4}, "Ge 4p": {"electrons_per_atom": 2.9, "centre_eV": -4.49, "lower_mark_eV": -8.4, "upper_mark_eV": -1.0}, "Si 3p": {"electrons_per_atom": 2.9, "centre_eV": -4.35, "lower_mark_eV": -7.2, "upper_mark_eV": -0.8}}, "states_at_the_fermi_level_per_eV_per_atom": 0.43, "mean_states_per_eV_per_atom_in_ranges_from_the_fermi_level": {"−1.5 to 0 eV": 0.45, "−0.3 to 0 eV": 0.44, "0 to 0.3 eV": 0.45, "0 to 1.5 eV": 0.33}, "shares_at_the_fermi_level_percent": {"Y 4d": 30, "Pt 5d": 28, "Si 3p": 25, "Ge 4p": 5, "Ge 4s": 1, "the rest": 11}, "states_at_the_fermi_level_per_eV_per_atom_of_its_element": {"Y 4d": 0.65, "Pt 5d": 0.31, "Ge 4s": 0.037, "Ge 4p": 0.2, "Si 3p": 0.36}}, "structure": {"cell": {"a": 4.211, "c": 9.846}, "sites": [["Y", "2g", 0, 0.5, 0.2513], ["Pt", "1a", 0, 0, 0], ["Pt", "1b", 0.5, 0.5, 0], ["Pt", "2g", 0, 0.5, 0.6286], ["Ge", "1c", 0.5, 0.5, 0.5], ["Si", "1d", 0, 0, 0.5], ["Si", "2g", 0, 0.5, 0.8693]], "relaxed_in": "r²SCAN", "starting_structure": "a calculated one from the Alexandria database"}, "ground_state": {"method": "r²SCAN", "program": "our DFT code", "energy_above_hull_meV_per_atom": 8, "magnetic_order": "none"}, "notes_on_the_results": {"notes": ["Within 1.5 eV of the Fermi level the density of states, per eV and atom and averaged over about 0.1 eV, is highest (0.53) at −0.45 eV. Within 1.5 eV of the Fermi level it is lowest (0.26) at +1.35 eV."]}, "run_times": {"this_property": ["Our DFT code, r²SCAN single point with density of states (10 atoms, 324 k-points, 1,792-point k-mesh for the density of states): 27 s on 16 vCPUs (AMD EPYC)."]}}